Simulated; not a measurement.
{"formula": "Ta3Nb2W", "space_group": "Imma", "property": "optical response and colour of a metal", "method": {"name": "r²SCAN", "program": "dft", "known_error": "In our tests on 21 metals, its reflectance near 633 nm missed the measured one by 4 percentage points in the median, but by 19 to 28 in copper, TiN and AuAl₂, and in an earlier test by 38 in VN."}, "notes": ["The spectrum is that of independent particles, without local fields or spin–orbit coupling. The free electrons' damping isn't calculated, but taken as 0.1 eV. The transitions between bands are smeared by 0.1 eV, and their lifetimes, which would smooth peaks and dips, are left out.", "A reflectance is a flat surface's at normal incidence, and the colour is that of its mirror reflection in daylight. They and ε are means over polarisations. The film is free-standing and has that mean ε, and the sunlight is AM1.5G. The sphere is far smaller than the wavelength, and a value for a range is a mean over photon energy. The dip is the lowest clear local minimum from 390 to 750 nm, and its place is only rough.", "The lowest plasmon is taken as the first energy at which ε₁ rises through zero with an ε₂ under 2, or under 5 if that zero is sharp. The strongest peak of energy loss can lie far higher. Over 8 eV ε₁ often grazes zero, so the plasmon can be many eV wide, and another zero could have counted. Its energy hasn't been tested against measurement."], "structure": {"cell": {"a": 4.626, "b": 6.565, "c": 13.912}, "sites": [["Ta", "4a", 0, 0, 0], ["Ta", "8h", 0, 0.0076, 0.3313], ["Nb", "4e", 0, 0.25, 0.5014], ["Nb", "4e", 0, 0.25, 0.8326], ["W", "4e", 0, 0.25, 0.1662]], "relaxed_in": "r²SCAN", "starting_structure": "a calculated one from the Alexandria database"}, "values": {"unscreened_plasma_energy_of_free_electrons_eV": 7.29, "least_unscreened_plasma_energy_over_polarisations_eV": 6.64, "polarisation_of_plasmon_and_onset": "along b", "lowest_plasmon_eV": 14.35, "interband_onset_eV": null, "reflectance_percent": {"450 nm": 49, "550 nm": 46, "633 nm": 51, "650 nm": 53}, "permittivity_at_633_nm": {"ε1": -2.1, "ε2": 14}, "dip_in_reflectance": {"wavelength_nm": 550, "reflectance_percent": 46}, "interband_ε2": {"0.5 eV": 65, "0.75 eV": 21, "1 eV": 10, "1.25 eV": 9.1, "1.5 eV": 11, "2 eV": 13, "3 eV": 18, "5 eV": 22}, "plasmonic_quality_−ε1/ε2_at_633_nm": 0.16, "colour_CIELAB": {"L*": 74, "a*": 3, "b*": -2, "C*": 3}, "sunlight_absorbed_by_an_opaque_piece_percent": 33, "daylight_through_a_10_nm_film_percent": 29, "width_of_hyperbolic_range_eV": 0.0, "absorption_of_a_small_sphere_in_water_um2_per_um3": {"400 to 700 nm": 14, "700 to 1350 nm": 5.1}, "mean_interband_ε2_from_800_to_2500_nm": 18}, "ground_state": {"method": "r²SCAN", "program": "dft", "energy_above_hull_meV_per_atom": 18, "magnetic_order": "none"}, "notes_on_the_results": {"notes": ["The free electrons' plasma energy is 7.29 eV (6.6 along a, 7.9 along b and 7.2 along c). The plasmon is given for light polarised along b, where the crystal conducts best. That polarisation's ε₁ first rises through zero at 2.06 eV, but with an ε₂ of 14 that is too damped to count as a plasmon. The lowest zero that is sharp, or has little loss, is the plasmon at 14.35 eV.", "Up to 8 eV, the mean ε₂ of the transitions between bands has local peaks of 18 at 3.0 eV and 23 at 5.0 eV. For light polarised along b, the ε₂ of the transitions between bands is already over 1 at 0.3 eV, the lowest energy that is looked at, so no onset is given. A clear window, in which it stays under 1 just above the plasmon, is looked for only where the plasmon lies under 5 eV.", "Between 0.5 and 5 eV, a small sphere of it in water absorbs with its most prominent peak at 4.02 eV, where its cross-section for each volume is 28 μm² per μm³ and ε is 1.7 + 13i for the polarisation that absorbs most. The sphere's plasmon needs ε₁ near −3.5 and a small ε₂.", "From 3.36 eV to 3.70 eV, ε₁ is negative for one polarisation and positive for another. But to count as hyperbolic it has to be larger in size than ε₂ in both, and no such range is 0.05 eV wide. Within that stretch it comes nearest at 3.42 eV, where ε is 0.08 + 17i along a, −0.18 + 17i along b and 0.19 + 17i along c."]}, "run_times": {"this_property": ["r²SCAN single point with independent-particle optics (12 atoms, 320 k-points, 160-point k-mesh for the optics, 207 bands, k·p interpolation between the k-points): 5.3 min on 4 vCPUs (AMD EPYC)."]}}